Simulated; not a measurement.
{"formula": "FeSe2", "space_group": "Pnnm", "property": "relaxed structure and ground state", "method": {"name": "HSEsol", "program": "dft", "in_general": "The crystal is relaxed with density functional theory in a plane-wave PAW code, using HSEsol, a hybrid of PBEsol with a quarter of exact exchange at short range, with spin. DFT starts from a learned potential's guess (PET-MAD or PET-OMat) where that lies near the starting structure, and from the starting structure too where the guess goes far. A few collinear magnetic orders are tried wherever a moment survives, and the relaxation keeps the starting symmetry unless such an order lowers it. All this is at 0 K, for perfectly ordered crystals, without zero-point energy, spin–orbit coupling, a Hubbard U or long-range dispersion forces. Here r²SCAN relaxes each crystal first and searches its magnetic orders. HSEsol then relaxes it again on a coarser k-mesh, and its energy is corrected to the usual mesh by the change that r²SCAN shows between the two. In HSE06, where we tested it, that leaves an error of about 2 meV per atom in an insulator, and up to 20 in a metal. Where both functionals give a crystal no moments and a gap of over 0.15 eV, and r²SCAN shows that the coarser mesh displaces its structure, that is corrected in the same way.", "caveats": ["If this gap lies between the filled and the empty d levels of Fe, a hybrid may overstate it, since in pyrite HSE06 sets such levels over 1 eV farther apart than GW does (Zhang and Jiang, 2021, Front. Chem. 9, 747972).", "HSEsol keeps HSE06's screening length, which HSE06's authors chose partly by its agreement with 13 solids' measured band gaps, and this crystal may have been among them."]}, "structure": {"cell": {"a": 4.7, "b": 5.703, "c": 3.559}, "sites": [["Fe", "2a", 0, 0, 0], ["Se", "4g", 0.2066, 0.374, 0]], "relaxed_in": "HSEsol", "starting_structure": "a measured one from the Crystallography Open Database", "before_relaxation": {"space_group": "Pnnm", "cell": {"a": 4.788, "b": 5.778, "c": 3.582}, "sites": [["Fe", "2a", 0, 0, 0], ["Se", "4g", 0.2148, 0.3692, 0]]}}, "values": {"volume_Å3_per_atom": 15.9, "density_g_per_cm3": 7.44, "formation_energy_eV_per_atom": -0.338, "band_gap_eV": 1.85, "least_direct_gap_eV": 2.46, "magnetic_order": "none"}, "measured": ["Measured at 198 K: a = 4.788 Å, b = 5.778 Å and c = 3.582 Å (Lavina et al., Crystals, 2018; COD 9017436). The relaxed volume is 3.7% smaller. In the measured cell, the relaxed fractional coordinates put every atom within 0.05 Å of its measured place."], "notes_on_the_results": {"notes": ["Relaxed FeSe₂: space group Pnnm, 6 atoms in the primitive cell, 15.90 Å³ per atom, 7.44 g/cm³", "Neighbours: Fe has 6 Se (2 at 2.34 and 4 at 2.36 Å) [FeSe₆ octahedron, angles 82 to 98°]. Se has 3 Fe (1 at 2.34 and 2 at 2.36 Å) and 1 Se at 2.42 Å. The shortest Fe–Fe distance is 3.56 Å.", "Formation energy: −0.338 eV per atom, from ferromagnetic bcc Fe (space group Im-3m) and trigonal Se (space group P3_121).", "Magnetism: no moments. No lower state with moments came from a search in r²SCAN, or from a start with high spins in HSEsol.", "r²SCAN had relaxed the crystal to 16.45 Å³ per atom.", "Band gap (HSEsol): 1.85 eV, indirect, from a point near k = (0.39, 0, 0) to the zone-boundary point k = (0, 0.5, 0). The least direct gap is 2.46 eV, at a point near k = (0.39, 0, 0). If this gap lies between the filled and the empty d levels of Fe, a hybrid may overstate it, since in pyrite HSE06 sets such levels over 1 eV farther apart than GW does (Zhang and Jiang, 2021, Front. Chem. 9, 747972). On this structure r²SCAN's gap is 0.88 eV, from a point near k = (0.39, 0, 0) to the zone-boundary point k = (0, 0.5, 0.5), and its least direct gap is 1.42 eV. Here k is in the reciprocal axes of the conventional cell."]}, "run_times": {"this_calculation": ["r²SCAN single point, 13 runs: from 3 s (6 atoms, 120 k-points, light settings) to 18 s (12 atoms, 144 k-points, spin-polarised, light settings) on 4 vCPUs (AMD EPYC), summing to 1.8 min.", "r²SCAN single point, 3 runs (spin-polarised): from 5 s (12 atoms, 150 k-points, light settings) to 9 s (6 atoms, 756 k-points) on 16 vCPUs (AMD EPYC), summing to 21 s.", "r²SCAN relaxation (6 atoms, 200 k-points, 6 steps): 7 s on 4 vCPUs (AMD EPYC).", "r²SCAN relaxation (6 atoms, 320 k-points, spin-polarised, 7 steps): 21 s on 16 vCPUs (AMD EPYC).", "HSEsol single point, 4 runs (6 atoms, 72 k-points): from 35 s to 1.7 min (spin-polarised) on 16 vCPUs (AMD EPYC), summing to 3.7 min.", "PBEsol+U single point, 6 runs (6 atoms, 36 k-points, spin-polarised): 3 to 6 s each on 4 vCPUs (AMD EPYC), summing to 26 s.", "PBEsol+U search for the lowest filling of the orbitals (6 atoms, 36 k-points, spin-polarised, light settings): 40 s on 4 vCPUs (AMD EPYC).", "HSEsol relaxation (6 atoms, 72 k-points, 6 steps): 72 s on 16 vCPUs (AMD EPYC).", "r²SCAN single point with band energies, 3 runs (6 atoms, 240 k-points): from 5 s (bands at 59 k-points) to 16 s (bands at 241 k-points) on 4 vCPUs, summing to 28 s.", "HSEsol single point with band energies (6 atoms, 192 k-points, bands at 6 k-points): 2.7 min on 16 vCPUs (Intel Xeon).", "Together these used 2.4 vCPU-hours."]}}